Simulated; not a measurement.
{"formula": "LaV0.25Cr0.75O3", "space_group": "Pnma", "property": "random alloy", "of": {"alloy": "LaV1-xCrxO3", "x": 0.75}, "method": {"name": "r²SCAN+U (U = 1 eV on Cr and 1 eV on V) on a special quasirandom cell of 80 atoms, at 0 K and without the entropy of mixing; the gap is HSE06's without spin–orbit coupling, from that cell's highest filled level to its lowest empty one", "program": "The DFT code, and icet 4.0 for the arrangement", "known_error": "In our tests on 44 magnetic insulators of 3d metals, HSE06 missed the measured gap, mostly an edge of absorption, by 0.7 eV on average, and was usually too wide."}, "notes": ["The gap is that of one small arrangement, whose outermost levels may lie on a few atoms, so it can differ in a larger cell.", "In our tests two codes' mixing energies differed by up to 1.3 meV per atom, which here would be 0.03 eV in the interaction parameter.", "r²SCAN+U can choose the wrong magnetic order for an end member, or give one to a crystal that really has none.", "The cell holds only 4 V atoms, so it is a rough stand-in for a random alloy.", "The distances are means over each shared site's 6 nearest atoms.", "The formation energy is relative to double hcp La, Cr's fitted energy, V's fitted energy and O₂'s fitted energy."], "values": {"band_gap_eV": 2.89, "mixing_energy_meV_per_atom": 1.3, "interaction_parameter_eV_per_shared_site": 0.034, "formation_energy_eV_per_atom": -3.215, "net_spin_moment_μB_per_atom": 0.0, "mean_sizes_of_spin_moments_in_atomic_spheres_μB": {"Cr": 2.36, "V": 1.45}, "density_g_per_cm3": 6.67, "volume_Å3_per_atom": 11.89, "volume_above_vegards_law_percent": 0.1, "mean_nearest_neighbour_distances_Å": {"V–O": 2.0, "Cr–O": 1.98}}, "structure": {"cell": {"a": 5.504, "b": 7.83, "c": 5.517}, "sites": [["La", "4c", 0.0268, 0.25, 0.495], [{"V": 0.25, "Cr": 0.75}, "4a", 0, 0, 0], ["O", "4c", 0.4893, 0.25, 0.5701], ["O", "8d", 0.2195, 0.5371, 0.7205]], "relaxed_in": "r²SCAN+U", "starting_structure": "one between the relaxed LaVO3 and LaCrO3, both begun in the structure of LaVO3, which is a measured one from the Crystallography Open Database"}, "ground_state": {"method": "r²SCAN+U", "program": "dft", "energy_above_hull_meV_per_atom": 1}, "notes_on_the_results": {"notes": ["The cell's spins were started in the antiferromagnetic order that was found for LaCrO3, with its ions' orbitals filled as in the end members. No other start was tried, so a lower state may exist, and a real alloy's spins may be disordered. The mixing energy is taken from each end member's own lowest state, which for LaVO3 is antiferromagnetic.", "The structure is the supercell's average, in LaVO3's symmetry, and the atoms lie up to 0.06 Å from its sites. A learned potential took the relaxation's first steps, and DFT finished it."]}, "run_times": {"this_property": ["r²SCAN+U single point, 10 runs (20 atoms): from 9 s (36 k-points, light settings) to 75 s (36 k-points, spin-polarised) on 4 vCPUs, summing to 5.2 min.", "r²SCAN+U single point, 17 runs (spin-polarised, light settings): from 11 s (20 atoms, 36 k-points) to 28 s (40 atoms, 16 k-points) on 16 vCPUs, summing to 5.8 min.", "r²SCAN+U search for the lowest filling of the orbitals, 3 runs (20 atoms, spin-polarised, light settings): from 95 s (12 k-points) to 5.2 min (18 k-points) on 4 vCPUs, summing to 8.9 min.", "r²SCAN+U relaxation, 4 runs (20 atoms, 36 k-points, spin-polarised): from 51 s (5 steps) to 4.1 min (14 steps) on 4 vCPUs (Intel Xeon), summing to 7.8 min.", "r²SCAN+U relaxation, 2 runs (20 atoms, 150 k-points, spin-polarised, 2 steps): 4 to 8 s each on one H100 GPU.", "r²SCAN+U single point with band energies (20 atoms, 150 k-points, bands at 144 k-points, spin-polarised): 49 s on 16 vCPUs (Intel Xeon).", "r²SCAN+U single point with band energies, 2 runs (20 atoms, 150 k-points, spin-polarised): 47 s (bands at 30 k-points) and 94 s (bands at 52 k-points) on 4 vCPUs.", "The learned potential PET-OMat, first guess at the structure, which DFT may not use (20 atoms): 8 s on 4 vCPUs (AMD EPYC).", "r²SCAN+U single point, 16 runs: from 17 s (20 atoms, 36 k-points, spin-polarised, light settings) to 57 s (40 atoms, 16 k-points, spin-polarised, light settings) on 4 vCPUs (Intel Xeon), summing to 9.2 min.", "r²SCAN+U single point, 8 runs (spin-polarised): from 7 s (20 atoms, 36 k-points, light settings) to 24 min (80 atoms, 48 k-points) on 16 vCPUs (Intel Xeon), summing to 26 min.", "r²SCAN+U relaxation, 4 runs (spin-polarised): from 14 s (20 atoms, 36 k-points, 5 steps) to 7.0 min (80 atoms, 12 k-points, 6 steps) on 16 vCPUs (Intel Xeon), summing to 7.9 min.", "r²SCAN+U single point with band energies, 5 runs (spin-polarised): from 11 s (20 atoms, 150 k-points, bands at 27 k-points) to 20 min (80 atoms, 48 k-points, bands at 14 k-points) on 16 vCPUs, summing to 39 min.", "The learned potential PET-OMat, relaxations of the shaken end members, with the choice of their supercell (80 atoms): 43 s on 4 vCPUs (AMD EPYC).", "icet and the learned potential PET-OMat, search for a special quasirandom structure, and its relaxation to start DFT from (80 atoms): 34 s on 4 vCPUs (AMD EPYC).", "r²SCAN+U relaxation, unconverged, 2 runs (80 atoms, 12 k-points, spin-polarised): 7.0 min (6 steps) and 32 min (7 steps) on 16 vCPUs.", "HSE06 single point (80 atoms, 8 k-points, spin-polarised): 14 min on 32 vCPUs (Intel Xeon).", "Together these used 41 vCPU-hours and 13 s of an H100.", "Its runs, timed or not, include those on its pure end members."]}}